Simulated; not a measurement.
{"formula": "Nb4Mn5Al", "space_group": "P4/mmm", "property": "magnetic ground state among collinear orders", "method": {"name": "r²SCAN", "program": "dft", "known_error": "On metals of V to Ni other than oxides and halides in our tests, it told rightly whether a magnet has a net moment or is an antiferromagnet in 82 of 96, made strong magnets' net moments 14% too large on average, and gave moments to 13 of 22 that have no magnetic order. Its competing phases and elements may have used any of our builds. Put on one zero, their energies agreed within 0.13 meV per atom in nine of ten, but about one magnetic run in fifty ended in another state."}, "notes": ["The moments are spins alone, and a site's is that within a sphere whose radius is about 0.4 of its atom's shortest bond.", "A label such as Nb2 counts that element's sites, in the structure's order.", "The polarisation is averaged over about 0.1 eV.", "Moments that are too large can reverse the polarisation's sign, as they do in iron.", "In our tests r²SCAN made most magnetic metals' net moments too large, a few by over half. A weak moment can be several times too large, and even a large one may not be real.", "r²SCAN's large moments on Mn made several metals' volumes over 5% too large in our tests."], "caution": "Some of these results are doubtful; see the notes after them.", "structure": {"cell": {"a": 3.056, "c": 15.652}, "sites": [["Nb", "2g", 0, 0, 0.0973], ["Nb", "2g", 0, 0, 0.2918], ["Mn", "1c", 0.5, 0.5, 0], ["Mn", "2h", 0.5, 0.5, 0.1955], ["Mn", "2h", 0.5, 0.5, 0.4012], ["Al", "1b", 0, 0, 0.5]], "relaxed_in": "r²SCAN", "starting_structure": "a calculated one from the Alexandria database"}, "values": {"magnetic_order": "ferromagnetic", "kind_of_order_is_decided_in_this_method": false, "net_moment_μB_per_formula_unit": 5.91, "magnetisation_T": 0.47, "site_moments_μB": {"Nb2": -0.29, "Mn1": 0.16, "Mn3": 3.39, "Al": -0.11}, "spin_polarisation_at_fermi_level_percent": 22, "list_of_orders": [{"order": "parallel spins", "energy_meV_per_magnetic_atom": 0}, {"order": "spins opposed in none of the Mn3–Mn3 pairs at 3.06 Å, none at 3.09 Å and all at 12.55 Å", "energy_meV_per_magnetic_atom": 5.2}, {"order": "spins opposed in 1/4 of the Mn3–Mn3 pairs at 3.06 Å, none at 3.09 Å and none at 12.55 Å", "energy_meV_per_magnetic_atom": 102}, {"order": "spins opposed in none of the Mn3–Mn3 pairs at 3.06 Å, all at 3.09 Å and none at 12.55 Å", "energy_meV_per_magnetic_atom": 133}, {"order": "spins opposed in all of the Mn3–Mn3 pairs at 3.06 Å, none at 3.09 Å and none at 12.55 Å", "energy_meV_per_magnetic_atom": 326}]}, "ground_state": {"method": "r²SCAN", "program": "dft", "energy_above_hull_meV_per_atom": 104}, "notes_on_the_results": {"notes": ["By their coarse meshes of k-points, the list's energies can be several meV off.", "The magnetic order is undecided, since the lowest states are too close to rank with confidence. One of them has opposed spins and no net moment, and the values are for another. The opposed moments on Nb are too small to count in the order's name, and over 0.5 μB they would make it ferrimagnetic.", "This is the lowest state found from 31 collinear starts. The list's distances and energies, per magnetic atom, are from rougher runs with fewer k-points, on the structure relaxed from parallel spins. With the two compared states relaxed and with the full k-points, the best other state lies 3.5 meV per magnetic atom higher. The list leaves out further states, from +136 up. The atoms that count as magnetic here are 2/5 of the Mn."]}}